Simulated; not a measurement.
{"material": "amorphous SiO₂/largely crystalline HfO₂ with an oxide layer of 75% Bi and 25% La", "family": "dipole layers between amorphous silica and largely crystalline hafnia", "design": {"dopant": "La", "codopant": "Bi", "share": 75}, "added_cations_1e14_per_cm2": {"Bi": 5.44, "La": 1.81}, "method": "Learned potentials made this structure. NEP89 quenched the two films, and PET-MAD relaxed them, and then, with every mass set to 25 u, melted the middle of the stack at 5000 K, held it at 3200 K for 4.5 ps, cooled it to 1400 K in 9 ps and then to 100 K, and relaxed it. r²SCAN at 500 eV (PAW, Γ point, dipole correction) then relaxed it for up to 12 steps, towards 0.12 eV/Å. Atoms tagged 0 stayed where the potentials put them, and those tagged 2 moved as one body. The undoped stacks' and crystalline oxides' values were calculated beforehand in the DFT code, with the same PAW files. A threshold shift is the vacuum step of a blank, which is the same stack with a layer of HfO₂, less this stack's.", "check_against_measurements": "This method missed its check: for six elements, differences between mean shifts were 0.32 V off, where 0.25 was allowed and predicting no change gives 0.44. That supports a large change's direction, and not its size. The other quantities are unchecked. No measured shift was compared for Bi.", "limits": "There is no silicon channel, gate metal or fixed charge, and the layer was put at the interface by hand. The potentials have no explicit long-range electrostatics. PET-MAD's energies favour large dipoles more than r²SCAN's do, so it probably exaggerates differences between layers. The slab's free faces can set its gap. The melt's height is fixed by an assumed volume for each oxide, which the added thickness mostly repeats.", "note": "This is one small glass. Its step scatters from glass to glass by 0.6 to 1.2 V, depending on the layer, so only the mean of many is a prediction. A state's shares are as the DFT code divides it among the atoms, and another division would give other shares.", "zero_of_the_shifts": "The blank only adds HfO₂ to HfO₂, which should shift nothing, yet its vacuum step lies 0.26 ± 0.05 V from that of the stack with no layer, for an unknown cause. So the zero of these shifts is unsure by about that much, and those from the blank were mostly more negative than the measured ones.", "threshold_shift_of_all_cells_V": {"mean": -0.705, "standard_error": 0.06, "cells": 126, "mean_from_the_stack_with_no_layer": -0.448}, "r2SCAN": {"vacuum_step_hafnia_less_silica_eV": -0.591, "slab_gap_eV": 2.963, "highest_filled_state_shares": {"O": 0.95, "Si": 0.0, "Hf": 0.04, "Bi": 0.0, "La": 0.0}, "lowest_empty_state_shares": {"O": 0.42, "Si": 0.01, "Hf": 0.05, "Bi": 0.5, "La": 0.02}, "threshold_shift_V": -1.027, "largest_force_left_eV_per_angstrom": 0.203, "dopants": {"Bi": {"effective_coordination_number": 3.51, "oxygen_bond_angstrom": 2.17, "share_of_its_oxygens_on_Si": 0.28, "share_of_its_oxygens_on_Hf": 0.67}, "La": {"effective_coordination_number": 6.02, "oxygen_bond_angstrom": 2.432, "share_of_its_oxygens_on_Si": 0.14, "share_of_its_oxygens_on_Hf": 0.86}}, "Si_O_Si_bridges": 44, "oxygens_on_one_Si": 8, "O_O_bonds": 0}, "structure_from_the_learned_potentials": {"cell_angstrom": [10.5, 10.5, 30.0], "elements": "O O O O Si O Si O O O O O Si O O Si Si Si O Si Si O O O Si O Si O O Si O O O Si O O O O O Si Si O O Si O O O O O Si Si O O O O O O Si Si O Si O O O Si Si O O Si O O Si O O Hf Hf O O O O O O O O O Hf Hf O Hf O Hf Hf Hf Hf O O Hf O Hf O O O O O O O O Hf Hf O Hf Hf Hf O O O Hf O O O O O O Hf O Hf O O O O O O Hf Hf O O O Hf O O O O Hf Hf O Bi Bi Bi Bi La O O O O O O O O O Bi La O Bi O", "tags": "10110000110111101011100100001110110111110001000101110100000011100101001011211212112221121211122221221211121222221122222121121111121221211112221211111111111111111111", "positions_angstrom": [[5.68, 6.348, 14.826], [8.443, 6.073, 8.013], [9.746, 8.12, 11.716], [5.484, 10.124, 12.087], [9.724, 2.888, 8.495], [2.887, 0.908, 8.199], [4.263, 3.494, 7.167], [10.034, 6.24, 6.003], [0.902, 9.199, 10.285], [3.045, 0.182, 12.253], [4.219, 4.968, 6.5], [5.684, 4.784, 12.623], [3.487, 1.805, 9.385], [3.9, 5.485, 10.832], [1.484, 2.154, 13.048], [7.697, 0.242, 6.024], [0.41, 7.327, 14.163], [8.454, 5.959, 6.38], [7.0, 1.709, 11.246], [2.662, 1.805, 12.029], [6.554, 5.721, 13.612], [3.634, 6.554, 8.362], [2.22, 6.694, 6.197], [9.66, 6.408, 13.446], [1.938, 1.7, 7.113], [7.77, 4.581, 5.79], [6.352, 8.117, 6.284], [4.83, 7.526, 6.14], [8.832, 6.102, 10.703], [6.02, 0.5, 10.837], [7.616, 4.025, 9.948], [3.028, 2.708, 6.411], [8.917, 8.792, 9.166], [8.655, 5.196, 9.396], [8.655, 2.882, 7.307], [9.169, 1.959, 9.721], [4.01, 8.536, 13.521], [7.631, 4.818, 14.423], [2.296, 1.955, 10.469], [8.206, 2.718, 10.819], [7.491, 9.409, 8.667], [9.236, 10.458, 5.581], [0.541, 7.594, 8.098], [0.87, 7.966, 11.364], [6.641, 9.567, 5.552], [3.904, 3.24, 8.759], [10.012, 4.357, 9.129], [6.757, 9.875, 9.981], [6.643, 8.289, 7.867], [3.304, 6.802, 10.055], [8.785, 6.877, 12.092], [3.821, 8.251, 10.821], [7.672, 0.173, 7.658], [3.804, 3.007, 12.224], [0.144, 10.117, 7.866], [0.609, 8.67, 5.697], [5.844, 3.1, 6.996], [0.024, 8.908, 8.946], [0.727, 7.261, 6.498], [7.322, 1.73, 5.472], [4.102, 4.637, 12.239], [10.479, 10.046, 18.524], [1.697, 6.824, 10.519], [1.306, 0.767, 5.941], [0.179, 10.134, 6.235], [4.056, 9.321, 12.126], [0.671, 2.4, 7.914], [9.045, 3.085, 12.148], [3.73, 6.478, 6.764], [7.495, 7.1, 5.738], [4.768, 1.081, 10.017], [7.357, 3.101, 6.379], [3.586, 2.033, 16.783], [5.016, 1.856, 20.854], [7.408, 7.12, 24.1], [1.128, 3.624, 20.418], [10.345, 3.832, 18.841], [8.556, 1.87, 24.528], [10.26, 5.383, 20.859], [8.882, 3.621, 22.715], [7.545, 5.401, 20.634], [10.246, 8.939, 20.905], [3.305, 5.366, 24.525], [0.908, 3.617, 22.522], [0.869, 8.869, 24.48], [1.184, 0.115, 20.342], [0.326, 9.914, 16.496], [8.557, 8.868, 24.528], [6.416, 3.649, 20.422], [6.156, 3.622, 22.515], [1.21, 7.061, 20.375], [3.763, 1.865, 19.168], [9.498, 5.035, 15.184], [7.408, 3.62, 24.101], [3.311, 8.874, 24.524], [6.115, 8.871, 24.469], [4.747, 8.872, 22.994], [7.547, 8.896, 20.755], [9.999, 8.87, 23.006], [3.31, 1.87, 24.524], [5.074, 3.63, 18.873], [3.627, 3.62, 22.707], [5.14, 6.843, 18.765], [0.85, 6.109, 15.135], [8.786, 5.324, 16.941], [3.632, 7.121, 22.715], [10.277, 7.155, 18.933], [4.747, 1.872, 22.994], [7.411, 0.119, 24.101], [0.866, 1.872, 24.482], [9.999, 1.871, 23.007], [2.161, 3.619, 24.105], [6.346, 0.079, 20.365], [2.448, 6.842, 18.719], [8.88, 7.123, 22.709], [6.11, 5.371, 24.472], [2.161, 7.12, 24.105], [6.158, 7.119, 22.513], [0.91, 7.123, 22.521], [5.002, 5.357, 20.863], [3.63, 0.123, 22.708], [2.323, 5.288, 20.666], [2.212, 8.85, 20.466], [2.165, 0.12, 24.106], [2.44, 0.39, 18.762], [6.361, 7.131, 20.387], [5.13, 0.349, 18.726], [10.281, 1.792, 20.681], [2.324, 1.932, 20.673], [0.863, 5.374, 24.473], [7.502, 1.848, 20.384], [8.553, 5.373, 24.524], [4.744, 5.37, 22.996], [3.768, 5.373, 19.155], [6.115, 1.873, 24.468], [5.047, 8.874, 20.764], [10.434, 8.559, 15.044], [9.001, 5.476, 19.122], [2.46, 9.316, 16.427], [8.883, 0.12, 22.715], [0.909, 0.119, 22.525], [6.158, 0.119, 22.515], [8.986, 8.757, 19.348], [9.995, 5.373, 23.0], [9.007, 0.124, 16.145], [3.613, 6.828, 14.83], [6.985, 0.112, 16.623], [3.136, 0.464, 15.328], [9.996, 1.746, 13.585], [3.662, 8.836, 18.627], [7.681, 10.258, 18.618], [7.776, 7.192, 18.848], [7.291, 6.885, 12.692], [1.11, 0.963, 15.548], [3.878, 5.037, 16.82], [2.494, 3.603, 18.721], [1.386, 7.818, 12.927], [7.68, 3.841, 18.744], [6.939, 2.14, 16.62], [2.277, 3.707, 16.613], [6.362, 4.292, 16.805], [10.084, 3.229, 14.993], [8.989, 2.035, 18.814], [3.227, 5.314, 13.424]]}, "structure_after_r2SCAN": {"cell_angstrom": [10.5, 10.5, 30.0], "elements": "O O O O Si O Si O O O O O Si O O Si Si Si O Si Si O O O Si O Si O O Si O O O Si O O O O O Si Si O O Si O O O O O Si Si O O O O O O Si Si O Si O O O Si Si O O Si O O Si O O Hf Hf O O O O O O O O O Hf Hf O Hf O Hf Hf Hf Hf O O Hf O Hf O O O O O O O O Hf Hf O Hf Hf Hf O O O Hf O O O O O O Hf O Hf O O O O O O Hf Hf O O O Hf O O O O Hf Hf O Bi Bi Bi Bi La O O O O O O O O O Bi La O Bi O", "tags": "10110000110111101011100100001110110111110001000101110100000011100101001011211212112221121211122221221211121222221122222121121111121221211112221211111111111111111111", "positions_angstrom": [[5.672, 6.206, 14.672], [8.443, 6.073, 8.013], [9.722, 8.192, 11.707], [5.468, 10.131, 12.041], [9.724, 2.888, 8.495], [2.887, 0.908, 8.199], [4.263, 3.494, 7.167], [10.034, 6.24, 6.003], [0.899, 9.21, 10.285], [3.041, 0.183, 12.203], [4.219, 4.968, 6.5], [5.669, 4.873, 12.348], [3.505, 1.8, 9.368], [3.797, 5.451, 10.726], [1.567, 2.3, 12.961], [7.697, 0.242, 6.024], [0.415, 7.15, 14.133], [8.454, 5.959, 6.38], [7.003, 1.72, 11.24], [2.708, 1.83, 11.966], [6.539, 5.716, 13.402], [3.634, 6.554, 8.362], [2.22, 6.694, 6.197], [9.63, 6.367, 13.331], [1.938, 1.7, 7.113], [7.77, 4.581, 5.79], [6.352, 8.117, 6.284], [4.83, 7.526, 6.14], [8.856, 6.16, 10.653], [6.035, 0.517, 10.813], [7.646, 4.035, 9.988], [3.028, 2.708, 6.411], [8.918, 8.782, 9.149], [8.66, 5.2, 9.395], [8.655, 2.882, 7.307], [9.168, 1.956, 9.709], [3.985, 8.509, 13.412], [7.604, 4.683, 14.033], [2.294, 1.94, 10.421], [8.241, 2.713, 10.845], [7.491, 9.409, 8.667], [9.236, 10.458, 5.581], [0.541, 7.594, 8.098], [0.843, 7.969, 11.364], [6.641, 9.567, 5.552], [3.904, 3.24, 8.759], [10.012, 4.357, 9.129], [6.787, 9.878, 9.992], [6.643, 8.289, 7.867], [3.253, 6.802, 10.008], [8.767, 6.937, 12.034], [3.816, 8.25, 10.72], [7.672, 0.173, 7.658], [3.93, 2.946, 12.07], [0.144, 10.117, 7.866], [0.609, 8.67, 5.697], [5.844, 3.1, 6.996], [0.024, 8.908, 8.946], [0.727, 7.261, 6.498], [7.322, 1.73, 5.472], [4.095, 4.594, 12.088], [10.24, 9.824, 18.119], [1.657, 6.842, 10.494], [1.306, 0.767, 5.941], [0.179, 10.134, 6.235], [4.062, 9.284, 12.03], [0.671, 2.4, 7.914], [9.108, 3.0, 12.162], [3.73, 6.478, 6.764], [7.495, 7.1, 5.738], [4.792, 1.06, 9.957], [7.357, 3.101, 6.379], [3.687, 1.849, 16.294], [4.841, 1.562, 20.264], [7.238, 6.806, 23.524], [0.975, 3.32, 19.844], [10.17, 3.512, 18.297], [8.386, 1.556, 23.951], [10.116, 5.075, 20.292], [8.712, 3.308, 22.138], [7.381, 5.069, 20.094], [10.077, 8.596, 20.346], [3.136, 5.053, 23.949], [0.738, 3.304, 21.946], [0.699, 8.556, 23.904], [0.986, -0.178, 19.788], [0.642, 9.833, 16.294], [8.387, 8.554, 23.952], [6.236, 3.32, 19.864], [5.987, 3.308, 21.939], [1.038, 6.768, 19.812], [3.6, 1.568, 18.529], [9.466, 4.739, 14.8], [7.238, 3.306, 23.525], [3.142, 8.56, 23.948], [5.946, 8.558, 23.893], [4.578, 8.558, 22.418], [7.376, 8.61, 20.174], [9.83, 8.557, 22.429], [3.141, 1.557, 23.947], [4.897, 3.317, 18.31], [3.458, 3.306, 22.13], [4.97, 6.539, 18.204], [0.846, 5.797, 14.907], [8.662, 5.059, 16.476], [3.462, 6.807, 22.138], [10.11, 6.848, 18.384], [4.577, 1.558, 22.418], [7.241, -0.195, 23.525], [0.697, 1.558, 23.906], [9.829, 1.558, 22.43], [1.991, 3.305, 23.528], [6.173, -0.217, 19.794], [2.283, 6.552, 18.159], [8.71, 6.81, 22.133], [5.941, 5.057, 23.896], [1.991, 6.806, 23.529], [5.988, 6.805, 21.937], [0.74, 6.809, 21.944], [4.836, 5.042, 20.282], [3.461, -0.191, 22.131], [2.163, 4.978, 20.097], [2.04, 8.596, 19.882], [1.996, -0.194, 23.53], [2.087, 0.141, 17.96], [6.201, 6.801, 19.826], [4.898, 0.021, 18.194], [10.11, 1.508, 20.146], [2.166, 1.582, 20.024], [0.694, 5.061, 23.897], [7.336, 1.513, 19.819], [8.384, 5.059, 23.948], [4.575, 5.056, 22.42], [3.59, 5.067, 18.592], [5.945, 1.559, 23.892], [4.89, 8.555, 20.206], [10.483, 8.29, 15.14], [8.838, 5.167, 18.598], [2.589, 8.988, 15.933], [8.714, -0.194, 22.139], [0.74, -0.194, 21.949], [5.989, -0.194, 21.939], [8.8, 8.435, 18.788], [9.825, 5.06, 22.424], [9.348, 0.164, 15.639], [3.568, 6.542, 14.829], [7.314, -0.223, 15.856], [3.434, 0.113, 14.893], [10.175, 1.472, 13.459], [3.572, 8.516, 18.167], [7.521, 9.92, 17.96], [7.602, 6.86, 18.308], [7.266, 6.977, 12.609], [1.407, 0.725, 15.044], [3.761, 4.782, 16.27], [2.311, 3.322, 18.11], [1.351, 7.762, 12.912], [7.504, 3.51, 18.186], [6.895, 1.764, 15.921], [2.198, 3.33, 15.964], [6.23, 3.873, 16.25], [10.05, 2.908, 14.905], [8.849, 1.723, 18.269], [3.209, 5.128, 13.322]]}, "run_times": ["melt and quench of 2 cells with the learned potential PET-MAD, 64 runs (164 atoms): 2,636 to 8,797 s each on 4 vCPUs (AMD EPYC, Intel Xeon).", "r²SCAN relaxation, 127 runs (164 atoms): 116 to 1,249 s each on 16 vCPUs (AMD EPYC, Intel Xeon).", "HSE06 single point, 4 runs (164 atoms): 659 to 1,110 s each on 16 vCPUs (Intel Xeon)."]}